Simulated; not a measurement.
{"formula": "Co2MoGa", "space_group": "P4/mmm", "property": "magnetocrystalline anisotropy and orbital moments", "method": {"name": "r²SCAN with spin–orbit coupling, in the projected form, by second variation, summed by tetrahedra", "program": "dft", "known_error": "On 20 ferromagnetic metals in our tests, given their measured structures and orders, it had the measured easy direction for 16 and the anisotropy constant within a factor of two for 10, but another order can reverse its sign. r²SCAN has no unique form for spins that can tilt. On 60 random magnets with small cells, in the DFT code but with smearing, older PAW data and coarser k-meshes, the spin–orbit part in its multicollinear form, which we trust less, differed from the projected form's by a median of 21%, and had the other sign for 6. In the projected form, second variation came within 10% of self-consistent runs for 56 of the 58 of those that had both."}, "notes": ["In the calculated order, spins are opposed in all of the Co–Co pairs at 2.76 Å and in none at 3.11 Å. The real crystal's pattern can be another.", "The anisotropy is for 0 K, and includes the dipolar energy. We haven't tested the orbital moments against measurements.", "The remaining notes are on the crystal's structure and ground state.", "r²SCAN puts the magnetic metals Cr, Fe and Co too low in energy beside many of their compounds, so one that has been made can seem unstable, most of all where that element is among its competing phases.", "r²SCAN can give a metal moments that are too large, or that the real one lacks, and can choose the wrong order."], "structure": {"cell": {"a": 2.758, "c": 6.582}, "sites": [["Co", "2g", 0, 0, 0.2641], ["Mo", "1c", 0.5, 0.5, 0], ["Ga", "1d", 0.5, 0.5, 0.5]], "relaxed_in": "r²SCAN", "starting_structure": "a calculated one from the Alexandria database"}, "values": {"anisotropy_constant_MJ_per_m3": 0.3, "anisotropy_energy_meV_per_magnetic_atom": 0.047, "easy_axis": "c", "direction_is_clear_of_the_k_point_error": true, "orbital_moments_μB": {"spins along c": {"Co": 0.064}, "spins along a": {"Co": 0.061}}}, "ground_state": {"method": "r²SCAN", "program": "dft", "energy_above_hull_meV_per_atom": 65, "magnetic_order": "antiferromagnetic"}, "notes_on_the_results": {"notes": ["Spin–orbit coupling is added to the collinear state by second variation. In r²SCAN the spin moments within atomic spheres are Co ±1.33 μB.", "The easy axis is c. Spins at right angles to it, along a, cost 0.047 meV per magnetic atom more, so K = 0.300 MJ/m³, to within about 0.003 from the k-points and how they are summed.", "In meV per magnetic atom, the energy along a less that along c is made of +0.0377 from spin–orbit coupling in second variation with smearing, +0.0002 from removing the smearing and +0.0091 from the dipolar fields between the atoms (without a sample's shape). Half the change in each element's spin–orbit energy is Co +0.0502, Mo −0.0101, Ga −0.0032. That splits what two elements cause together equally between them, and would add up to the first part if second order were exact.", "Orbital moments are means over a site's atoms, projected on orthogonalised (Löwdin) atomic orbitals, in second variation, and positive where parallel to the atom's spin.", "The dipolar part is summed over the spin density of the run without spin–orbit coupling. It leaves out each atom's field on itself, taking an atom to be all the points that lie nearest to it. With touching spheres as the atoms, it would be +0.0077 meV per magnetic atom, in place of +0.0091.", "In its projected form, r²SCAN sees the spin density only along the direction that is being tested, so a tilt of the spins away from that direction has no exchange field.", "The finest k-mesh has 4,096 points. The directions' energies are summed on it by tetrahedra, which have no smearing but converge more slowly with the k-mesh. The density, the spin and orbital moments and the elements' shares have a Gaussian smearing of 0.1 eV. The PAW data and the cutoff, of 561 eV, are the defaults of the DFT code."]}, "run_times": {"this_property": ["r²SCAN single point (8 atoms, 512 k-points, spin-polarised): 26 s on 4 vCPUs (Intel Xeon).", "NumPy and SciPy, dipolar sum over the spin density: 4 s on 4 vCPUs (Intel Xeon).", "r²SCAN single point with force-theorem magnetic anisotropy, continued from the converged state, 2 runs (8 atoms, 512 k-points, spin-polarised): 68 s and 3.3 min (4,096-point k-mesh for the non-self-consistent bands) on 4 vCPUs (Intel Xeon).", "Together these used 20 vCPU-minutes."]}}